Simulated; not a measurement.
{"formula": "Sr3AgGa", "space_group": "Cmcm", "property": "Bader charges", "method": {"name": "r²SCAN+rVV10, with Bader's analysis of the density", "program": "our DFT code", "known_error": "In our tests on over 100 crystals, our DFT code's and VASP's mean charges of an element differed by 0.01 e in the median, and by about 0.3 e at most, in perchlorates, where our DFT code's match a calculation with all the electrons."}, "notes": ["Sites are numbered by element in the order of the structure's list, and are given only where an element's atoms differ by 0.05 e or more.", "A Bader charge is not an oxidation state: in a salt it's usually smaller, and in an alloy it also counts how the atoms share the space.", "Our own script averages the atoms' charges, and gives any maximum of the density on a bond between two like atoms of a non-metal or metalloid to those atoms.", "Electrons between the atoms, as in an electride, count as an atom's unless the density has a maximum there."], "structure": {"cell": {"a": 5.536, "b": 21.966, "c": 5.532}, "sites": [["Sr", "4c", 0, 0.0779, 0.25], ["Sr", "4c", 0, 0.2491, 0.25], ["Sr", "4c", 0, 0.4197, 0.25], ["Ag", "4c", 0, 0.6629, 0.25], ["Ga", "4c", 0, 0.841, 0.25]], "relaxed_in": "r²SCAN+rVV10", "starting_structure": "a calculated one from the Alexandria database"}, "values": {"mean_charges_e": {"Sr": 1.11, "Ag": -1.55, "Ga": -1.8}, "charges_of_unlike_sites_e": {"Sr1": 1.08, "Sr2": 1.28, "Sr3": 0.98}, "mean_basin_volumes_Å3": {"Sr": 26.4, "Ag": 43.2, "Ga": 45.8}}, "ground_state": {"method": "r²SCAN+rVV10", "program": "our DFT code", "energy_above_hull_meV_per_atom": 54, "magnetic_order": "none"}, "run_times": {"this_property": ["Our DFT code, r²SCAN+rVV10 single point with Bader charges (10 atoms, 270 k-points): 18 s on 16 vCPUs (AMD EPYC)."]}}